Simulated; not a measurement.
{"material": "amorphous Ho₀.₇Ge₀.₃O₁.₆₅ on 4H-SiC", "family": "amorphous insulators on GaN and silicon carbide", "design": {"channel": "4H-SiC", "host": "Ho", "guest": "Ge", "share": 0.3, "nitrogen": 0}, "what": "one cell of amorphous Ho₀.₇Ge₀.₃O₁.₆₅", "formula": "Ho28Ge12O66", "method": "Quenched from the melt with the learned potential PET-MAD, which also gave the vibrations, and relaxed with its cell in r²SCAN (our DFT code). The gap with vibrations is from one snapshot, so its difference from the gap at rest is noisy. A gap is at Γ. It passes over one filled level for every 20 anions, and up to as many empty ones that are spread over fewer than ten atoms. The optical permittivity is from r²SCAN in VASP.", "check_against_measurements": {"summary": "Barriers for holes were compared with 18 photoemission values from three groups, mostly of simple oxides on GaN. A change of insulator within one group's values was 0.63 eV off, against 1.03 eV for predicting no change, but among the metal oxides alone it was hardly better than predicting no change. Barriers for electrons failed the same check (1.6 eV off, no better than no change), and oxynitrides, the interface's own dipole and the other properties are unchecked.", "properties": {"barrier for holes": {"bar": "missed, with an error in a change of 0.63 eV, where 0.5 was allowed and predicting no change gives 1.03", "least_change_taken_as_resolved": "0.65 eV"}}, "failed": {"barrier for electrons": "an error in a change of 1.63 eV, against a bar of 0.50 and 1.60 for predicting no change"}}, "known_limit": "Against 12 measured cases on GaN and SiC, ten of this method's conduction edges were within about 0.8 eV, as often high as low. MgO's was about 3 eV too low, and that of an oxide of Al and Ti 1.5 eV too high. So a change in the barrier for electrons between insulators was no better than predicting none. Where our DFT code holds a lanthanide's 4f shell in the core, it uses pslibrary's PAW files with an added f projector. That projector was set by agreement with VASP, so a repeat in VASP isn't wholly independent.", "caveats": ["The learned potential treated Ho as Y. DFT has Ho with its 4f shell in the core, so the edges leave out any 4f levels.", "By our own rule, a cell is partly crystallised if its cations' strongest Bragg peak is over half a perfect crystal's. Glassy ones have 0.15 to 0.4 of it, and some lie between.", "The hybrid's gaps of these glasses can miss those of real films by about 2 eV either way. Silica's is 9.9 eV against a measured 8.9 (Afanas'ev and Stesmans, 2000), and MgO's barriers on GaN are 2.3 eV for holes and 0.1 for electrons, against a measured 1.2 and 2.8 (Supardan and colleagues, 2019)."], "quench_ps": 13.8, "partly_crystallised": false, "density_g_cm3": 7.377, "optical_permittivity_zz": 3.526, "gap_ev": {"r2scan": 3.837, "hse06": 4.882, "dielectric_dependent_pbe0": 5.943, "dielectric_dependent_pbe0_with_vibrations": 5.703}, "cations": {"Ge": {"anions_around": 4.167, "median_bond_angstrom": 1.75}, "Ho": {"anions_around": 6.643, "median_bond_angstrom": 2.296}}, "largest_force_left_ev_angstrom": 0.051, "structure_from_learned_potential": {"lattice_angstrom": [[11.5, 0.0, 0.0], [0.0, 11.5, 0.0], [0.0, 0.0, 11.5]], "sites_fractional": [["Ge", 0.4481, 0.3075, 0.381], ["O", 0.9724, 0.4046, 0.7968], ["O", 0.3071, 0.0613, 0.2614], ["Ge", 0.0965, 0.797, 0.2707], ["Ho", 0.6586, 0.7008, 0.6647], ["O", 0.427, 0.2987, 0.9781], ["O", 0.7852, 0.3397, 0.9156], ["Ho", 0.0744, 0.7558, 0.8903], ["O", 0.6057, 0.5475, 0.231], ["O", 0.743, 0.3421, 0.2261], ["O", 0.2738, 0.6196, 0.5449], ["O", 0.2501, 0.1439, 0.0291], ["O", 0.6758, 0.7638, 0.4714], ["O", 0.2607, 0.4461, 0.1332], ["Ho", 0.8531, 0.775, 0.4081], ["Ge", 0.7269, 0.4791, 0.2925], ["Ho", 0.4611, 0.4736, 0.1072], ["O", 0.4246, 0.9511, 0.084], ["Ge", 0.7413, 0.4853, 0.9069], ["Ho", 0.3009, 0.2307, 0.8388], ["O", 0.3108, 0.2482, 0.4341], ["Ge", 0.0436, 0.0703, 0.8665], ["Ho", 0.6047, 0.2508, 0.9161], ["Ho", 0.1539, 0.3037, 0.0865], ["O", 0.5738, 0.739, 0.0681], ["O", 0.1708, 0.4653, 0.3559], ["O", 0.0961, 0.5919, 0.743], ["Ho", 0.5682, 0.9249, 0.4677], ["O", 0.1355, 0.075, 0.4567], ["O", 0.4838, 0.7548, 0.5623], ["O", 0.2357, 0.8125, 0.9661], ["O", 0.1787, 0.3662, 0.9058], ["Ho", 0.2426, 0.4289, 0.5401], ["Ho", 0.4366, 0.1478, 0.1147], ["O", 0.1308, 0.6524, 0.2094], ["Ho", 0.7006, 0.1591, 0.2861], ["O", 0.5873, 0.0226, 0.6361], ["O", 0.7869, 0.9393, 0.2975], ["O", 0.8709, 0.5337, 0.3003], ["Ho", 0.9891, 0.3697, 0.3544], ["Ge", 0.092, 0.4788, 0.8523], ["O", 0.3653, 0.9599, 0.4678], ["Ge", 0.2203, 0.1509, 0.3559], ["Ho", 0.5916, 0.8994, 0.1616], ["Ho", 0.6552, 0.9699, 0.8352], ["Ho", 0.9557, 0.0558, 0.3585], ["O", 0.4411, 0.3042, 0.2312], ["Ho", 0.4365, 0.4928, 0.8031], ["O", 0.6283, 0.168, 0.0916], ["O", 0.4826, 0.8208, 0.3167], ["Ho", 0.9124, 0.501, 0.6439], ["Ho", 0.2221, 0.959, 0.0805], ["Ge", 0.3605, 0.9176, 0.3224], ["O", 0.0445, 0.4194, 0.535], ["Ho", 0.0959, 0.7107, 0.5836], ["O", 0.0679, 0.9438, 0.2129], ["O", 0.9455, 0.0574, 0.7408], ["O", 0.2547, 0.8336, 0.2511], ["O", 0.248, 0.8274, 0.6439], ["O", 0.5645, 0.5376, 0.6654], ["O", 0.8763, 0.1103, 0.175], ["O", 0.3733, 0.671, 0.7714], ["O", 0.8757, 0.215, 0.3928], ["O", 0.5408, 0.2768, 0.7204], ["O", 0.7857, 0.5529, 0.0356], ["O", 0.0435, 0.9558, 0.9642], ["O", 0.7919, 0.3571, 0.6414], ["O", 0.0677, 0.5732, 0.9685], ["O", 0.5928, 0.4541, 0.9229], ["Ho", 0.8689, 0.2413, 0.7666], ["O", 0.4919, 0.0887, 0.851], ["O", 0.5877, 0.7833, 0.8275], ["Ho", 0.4208, 0.7552, 0.9484], ["Ho", 0.2293, 0.0085, 0.6109], ["O", 0.7303, 0.1366, 0.8283], ["O", 0.6807, 0.5034, 0.4378], ["O", 0.4374, 0.4394, 0.458], ["O", 0.1708, 0.0907, 0.7871], ["O", 0.7261, 0.917, 0.0134], ["O", 0.8947, 0.944, 0.5217], ["O", 0.9176, 0.7568, 0.0007], ["O", 0.5776, 0.2463, 0.4322], ["O", 0.7747, 0.589, 0.7987], ["O", 0.9047, 0.6742, 0.5659], ["Ge", 0.3544, 0.7192, 0.6317], ["Ho", 0.5157, 0.6251, 0.3911], ["O", 0.7833, 0.8613, 0.7337], ["O", 0.1156, 0.2216, 0.2733], ["O", 0.0329, 0.8448, 0.7134], ["O", 0.3968, 0.5754, 0.9713], ["Ho", 0.8586, 0.2663, 0.0806], ["O", 0.99, 0.385, 0.1449], ["Ho", 0.7274, 0.7305, 0.9589], ["Ge", 0.5014, 0.1299, 0.6995], ["Ho", 0.8952, 0.9228, 0.1122], ["Ge", 0.2372, 0.5446, 0.2464], ["O", 0.3795, 0.5913, 0.262], ["O", 0.9419, 0.7615, 0.2314], ["O", 0.0688, 0.7999, 0.4194], ["O", 0.3057, 0.3849, 0.7135], ["Ge", 0.9074, 0.9203, 0.6708], ["O", 0.986, 0.1929, 0.9362], ["O", 0.3562, 0.1339, 0.6612], ["Ho", 0.9536, 0.5935, 0.1223], ["Ho", 0.6208, 0.3824, 0.5733], ["O", 0.5526, 0.0366, 0.3021]]}, "structure_after_r2scan": {"lattice_angstrom": [[11.44, -0.053, -0.024], [-0.053, 11.416, -0.24], [-0.024, -0.24, 11.286]], "sites_fractional": [["Ge", 0.4371, 0.3052, 0.3834], ["O", 0.982, 0.3894, 0.7878], ["O", 0.296, 0.0776, 0.2514], ["Ge", 0.1085, 0.8146, 0.2705], ["Ho", 0.6594, 0.6961, 0.6654], ["O", 0.429, 0.3037, 0.9804], ["O", 0.7906, 0.3439, 0.9183], ["Ho", 0.0835, 0.747, 0.8833], ["O", 0.5968, 0.5353, 0.2376], ["O", 0.7672, 0.3422, 0.2492], ["O", 0.2849, 0.6195, 0.5431], ["O", 0.2517, 0.1439, 0.0189], ["O", 0.6838, 0.7509, 0.4722], ["O", 0.2468, 0.4448, 0.1418], ["Ho", 0.8605, 0.7413, 0.4079], ["Ge", 0.7259, 0.4841, 0.2976], ["Ho", 0.4465, 0.4709, 0.1123], ["O", 0.432, 0.947, 0.069], ["Ge", 0.7437, 0.4874, 0.9059], ["Ho", 0.3048, 0.2295, 0.8366], ["O", 0.2948, 0.2552, 0.4339], ["Ge", 0.0506, 0.0695, 0.8608], ["Ho", 0.606, 0.2583, 0.9182], ["Ho", 0.1405, 0.2997, 0.0813], ["O", 0.583, 0.7374, 0.0709], ["O", 0.1471, 0.4979, 0.3663], ["O", 0.1046, 0.5779, 0.7308], ["Ho", 0.5946, 0.9179, 0.4663], ["O", 0.1236, 0.0739, 0.4494], ["O", 0.4919, 0.7578, 0.5685], ["O", 0.2387, 0.8056, 0.9675], ["O", 0.185, 0.363, 0.9067], ["Ho", 0.2342, 0.4294, 0.5401], ["Ho", 0.4364, 0.1485, 0.1096], ["O", 0.1306, 0.6695, 0.2], ["Ho", 0.69, 0.1614, 0.2959], ["O", 0.602, 0.0214, 0.6412], ["O", 0.7303, 0.9724, 0.334], ["O", 0.8624, 0.5602, 0.297], ["Ho", 0.9709, 0.36, 0.3468], ["Ge", 0.1003, 0.4704, 0.8451], ["O", 0.3783, 0.9735, 0.4675], ["Ge", 0.2025, 0.1549, 0.3488], ["Ho", 0.5982, 0.9007, 0.1623], ["Ho", 0.6555, 0.9703, 0.8417], ["Ho", 0.9319, 0.0411, 0.3666], ["O", 0.4353, 0.3043, 0.2313], ["Ho", 0.4334, 0.4945, 0.8051], ["O", 0.6348, 0.1857, 0.0993], ["O", 0.4969, 0.8242, 0.3189], ["Ho", 0.9166, 0.4875, 0.6407], ["Ho", 0.2298, 0.9607, 0.0765], ["Ge", 0.3848, 0.9437, 0.3147], ["O", 0.0387, 0.3965, 0.5279], ["Ho", 0.1071, 0.7047, 0.5748], ["O", 0.0758, 0.9545, 0.2086], ["O", 0.9441, 0.0505, 0.7396], ["O", 0.2688, 0.8516, 0.2504], ["O", 0.2531, 0.832, 0.6444], ["O", 0.5601, 0.5376, 0.6689], ["O", 0.8666, 0.0957, 0.1814], ["O", 0.3717, 0.6727, 0.7767], ["O", 0.865, 0.2039, 0.4046], ["O", 0.5481, 0.2742, 0.7234], ["O", 0.7837, 0.563, 0.0374], ["O", 0.0546, 0.9526, 0.9544], ["O", 0.7861, 0.3502, 0.6482], ["O", 0.0671, 0.5692, 0.9616], ["O", 0.5943, 0.4571, 0.9179], ["Ho", 0.8673, 0.2352, 0.7671], ["O", 0.4974, 0.0917, 0.8534], ["O", 0.5878, 0.7821, 0.8301], ["Ho", 0.4246, 0.756, 0.9553], ["Ho", 0.2354, 0.0086, 0.5934], ["O", 0.7437, 0.1334, 0.8609], ["O", 0.6887, 0.5022, 0.4486], ["O", 0.4345, 0.441, 0.4606], ["O", 0.172, 0.0933, 0.7745], ["O", 0.7336, 0.9171, 0.017], ["O", 0.8876, 0.9233, 0.5208], ["O", 0.9259, 0.7536, 0.9931], ["O", 0.5651, 0.2403, 0.4362], ["O", 0.7796, 0.5861, 0.7947], ["O", 0.9214, 0.6563, 0.5585], ["Ge", 0.3606, 0.7237, 0.6366], ["Ho", 0.5082, 0.6278, 0.3958], ["O", 0.7836, 0.8546, 0.7402], ["O", 0.1024, 0.2337, 0.2699], ["O", 0.0332, 0.8313, 0.7113], ["O", 0.3932, 0.5756, 0.9767], ["Ho", 0.8457, 0.2482, 0.0792], ["O", 0.977, 0.3838, 0.1383], ["Ho", 0.731, 0.7324, 0.955], ["Ge", 0.5064, 0.1263, 0.6983], ["Ho", 0.9148, 0.9245, 0.0916], ["Ge", 0.2255, 0.5554, 0.2512], ["O", 0.3715, 0.5966, 0.2666], ["O", 0.9363, 0.7876, 0.2327], ["O", 0.0795, 0.8036, 0.4206], ["O", 0.3038, 0.3839, 0.711], ["Ge", 0.9084, 0.9076, 0.6716], ["O", 0.9917, 0.1883, 0.9446], ["O", 0.3615, 0.1326, 0.6601], ["Ho", 0.9543, 0.5987, 0.1183], ["Ho", 0.6177, 0.3818, 0.5758], ["O", 0.511, 0.0447, 0.2767]]}, "run_times": ["r²SCAN and HSE06 on the channel's crystal in our DFT code (8 atoms): 8 s on 16 vCPUs (Intel Xeon).", "melt, quench and vibrations of the glass with PET-MAD, 6 runs (106 atoms): 1,699 to 2,194 s each on 4 vCPUs (AMD EPYC).", "r²SCAN relaxation of the glass in our DFT code, 6 runs (106 atoms): 118 to 407 s each on 16 vCPUs (AMD EPYC, Intel Xeon).", "levels of the glass in our DFT code, once with HSE06 and twice with dielectric-dependent PBE0, 6 runs (106 atoms): 286 to 583 s each on 16 vCPUs (AMD EPYC, Intel Xeon).", "melt and quench of the insulator on the channel with PET-MAD, 10 runs (278 atoms): 779 to 1,866 s each on 16 vCPUs (AMD EPYC, Intel Xeon).", "r²SCAN relaxation of the stack in our DFT code, 10 runs (374 atoms): 224 to 546 s each on 16 vCPUs (AMD EPYC, Intel Xeon)."]}